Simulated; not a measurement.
{"formula": "BiI3", "space_group": "P-31m", "property": "point defect", "of": {"defect": "interstitial Bi"}, "method": {"name": "r²SCAN+rVV10 supercell at one k-point, searched from several starting structures in PBEsol, corrected for its size, and set against HSE06's band edges", "program": "VASP 6.6.1, with our DFT code for the band edges and the permittivity, and pydefect 0.10.1 for the correction"}, "notes": ["Charges from +3 to −1 were calculated, in a supercell of 48 atoms whose images lie 13.0 Å apart. There, at one mean-value k-point, away from Γ, VASP relaxed 25 defect structures with PBEsol, and then, with r²SCAN+rVV10, the best at each charge that the defect held. A relaxation stops, often at its first step in the second functional, once it is predicted to gain under 4 meV more in the first or 8 meV in the second, and that gain is counted. One that runs out of steps may have up to 50 meV left. The size correction (after Kumagai and Oba) uses a static permittivity of 6.0 to 17.3 by axis.", "Each charge's spin was chosen at a k-point that splits degenerate levels, and in PBEsol unless another came close there, so a higher one may be the true one. Only the nearest neighbours are listed, so longer bonds may be left out. In such a compound of Bi, HSE06's gap may be too wide as well as too narrow, and the levels' depths err with it. The edges' error also passes into the formation energies of charged states, and of those with a shallow or localised carrier.", "The remaining notes are on the crystal's structure and ground state.", "Without spin–orbit coupling, the gap in r²SCAN+rVV10 of a compound of Pb, Bi or Po can be far wider than the real one, as it is in PbTe and Bi₂Te₃.", "With spin–orbit coupling a gap in r²SCAN+rVV10 is usually too narrow, so it needn't be nearer the real one than the gap without."], "caution": "Some of these results are doubtful; see the notes after them.", "structure": {"cell": {"a": 7.532, "c": 7.001}, "sites": [["Bi", "2c", "1/3", "2/3", 0], ["I", "6k", 0.3336, 0, 0.2572]], "relaxed_in": "r²SCAN+rVV10", "starting_structure": "a calculated one from the Materials Project"}, "values": {"host_band_gap_eV": 2.88, "stable_charges": [3, 1, -1], "further_charges_may_be_stable": true, "transition_levels": [{"charges": "+3/+1", "above_valence_band_eV": 1.71, "below_conduction_band_eV": 1.18}, {"charges": "+1/-1", "above_valence_band_eV": 1.75, "below_conduction_band_eV": 1.13}], "formation_energy_with_fermi_level_at_valence_band_top_eV": {"+3": -3.55, "+2": -1.56, "+1": -0.14, "0": 1.82, "-1": 3.37}, "formation_energy_with_fermi_level_in_mid_gap_eV": 0.77, "growth_for_these_energies": {"chemical_potentials_from_elements_at_0_K_eV": {"Bi": 0.0}, "in_equilibrium_with": ["elemental Bi"]}, "capture_of_a_carrier": {"charge_before": 2, "captures": "electron", "zero_phonon_line_eV": 1.46, "relaxation_energy_eV": null, "mean_phonon_energy_meV": null, "huang_rhys_factor": null, "classical_barrier_to_nonradiative_capture_eV": null, "emission_peak_if_radiative_eV": null, "emission_width_at_300_K_eV": null}}, "ground_state": {"method": "r²SCAN+rVV10", "program": "our DFT code", "energy_above_hull_meV_per_atom": 0, "magnetic_order": "none"}, "notes_on_the_results": {"notes": ["Aligned by the mean electrostatic potential, HSE06's valence-band top lies 0.23 eV below r²SCAN+rVV10's, and its conduction-band bottom 0.10 eV above r²SCAN+rVV10's, whose gap is 2.55 eV with the supercell's settings. These values leave out spin–orbit coupling, which narrows the ground state's gap by 1.29 eV. Unless it is said below, a deep level stays put while those edges move, so its depth changes by that edge's shift.", "The level (+3/+1) takes more than one electron at once (negative U), and there the charge +2 lies 0.29 eV higher. The level (+1/−1) takes more than one electron at once (negative U), and there the charge 0 lies 0.20 eV higher.", "At a charge of +3, it has 6 I at 3.09 Å. At a charge of +1, it has 4 I at 2.91 to 3.42 Å and 1 Bi at 3.05 Å, and 2 I atoms have moved 0.7 to 0.8 Å away from it. At a charge of −1, it has 1 I at 2.78 Å and 2 Bi at 3.02 to 3.05 Å, and one I atom has moved 1.9 Å away from it.", "By these energies the crystal can't form from I₂ at 1000 K and 1 bar (−1.06 eV for I), so the growth that needs the least of that gas is taken, whether or not it is the best.", "At a charge of +2 the defect can capture an electron from the conduction-band bottom, which frees 1.46 eV. The energy that the atoms then give to phonons is uncertain, since before they move the captured carrier may lie partly in a band, so it isn't given, and nor is what follows from it. Any error in HSE06's gap passes into these energies. This capture is at the level (+2/+1), 1.42 eV above the valence-band top and 1.46 eV below the conduction-band bottom. That isn't among the levels above, since the state at a charge of +2 misses being stable by 0.29 eV where it comes nearest. In that state, with one unpaired electron and 62% of the atoms' spin on one Bi, it has 6 I at 3.03 to 3.40 Å. The electron is taken from its band's edge, though by this method it first traps itself in this crystal, by 0.20 eV, which would lower the zero-phonon line by as much.", "At a charge of −1 at least one starting structure didn't settle, or rearranged the whole cell, and is left out. The search stops at a charge of +3, though the defect has more electrons to lose. So a level may be missing, and the formation energy too high where the Fermi level is low. At a charge of −1, besides the usual starting structures, one of the structures began with this Bi in the void that it takes at a charge of +1, and one in another void that was used for the positive charges. No such starting structure gave a lower state that holds its charge.", "With the Fermi level less than 1.18 eV above the valence-band top its energy is below zero, so it would form until it had pushed the Fermi level back."], "on_the_method": {"known_error": "This sort of defect wasn't checked systematically, but donors' levels deeper than 0.1 eV were 0.4 eV from measured ones on average, and anion vacancies' 0.6 eV; formation energies were 0.5 eV off for Schottky and Frenkel pairs, nearly all in halides, and a like calculation of neutral oxygen vacancies was 0.8 eV off."}}, "run_times": {"this_property": ["Our DFT code, r²SCAN single point, 2 runs (8 atoms): 8 s (36 k-points) and 12 s (150 k-points) on 4 vCPUs (AMD EPYC).", "Our DFT code, r²SCAN single point with band energies, 3 runs (8 atoms, 36 k-points): from 8 s (bands at 3 k-points) to 15 s (bands at 38 k-points) on 4 vCPUs (AMD EPYC), summing to 34 s.", "Our DFT code, HSE06 single point (8 atoms, 36 k-points): 43 s on 16 vCPUs (AMD EPYC).", "Our DFT code, r²SCAN single point with band energies (8 atoms, 4×4×4 k-mesh, bands at 4 k-points): 11 s on 4 vCPUs (AMD EPYC).", "Our DFT code, r²SCAN DFPT Γ-point phonons, permittivity and Born charges with their ground state (8 atoms, 4×4×4 k-mesh, further k-points of its own for the field's response): 37 s on 16 vCPUs (AMD EPYC).", "pydefect, finite-size charge corrections, 29 runs: 2 to 3 s each on 4 vCPUs, summing to 73 s.", "Its runs, timed or not, include those on the perfect crystal, and any on an element, but not those behind its hull of competing phases."]}}